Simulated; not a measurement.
{"series": "Monolayers with Se on the site of an anion", "what_changes": "the host", "about": "These values are gathered from the members' own records, and the series may have further members that aren't given here. A pair of members is compared in the methods that have both. The methods disagree on it if two put it in opposite orders, each by more than any stated margin, and it's otherwise too close to tell if one is within that margin. Signs are counted likewise. A percentage is null where the mean size is within the margin. Agreement between methods doesn't show that they're right.", "quantities": [{"quantity": "the neutral defect's formation energy, with every element from its own phase, in eV", "methods_and_checks": ["Plane-wave DFT, of single defects or pairs in free-standing monolayers, in cells of 72 to 252 sites at Γ, with no spin–orbit coupling. Each charge's lowest shape and spin was searched for, and charged cells are corrected to a lone defect. HSE06, r²SCAN+rVV10 and rev-vdW-DF2 are relaxed on their own lattices. The screened hybrid, whose exact exchange follows the sheet's screening, is a single point on HSE06's structure. X_Y is X on a site of Y, v a vacancy, ad an adatom and i an interstitial. The levels missed their lab check, by about 15% of the gap against 12 that were measured on substrates, and ordered those no better than chance. HSE06's type of doping was right in 24 of 26 cases. No formation energy was checked against a measurement."], "members": [{"member": "Se_S in MoS₂", "HSE06": 0.31, "r²SCAN+rVV10": 0.36, "rev-vdW-DF2": 0.41}, {"member": "Se_S in WS₂", "HSE06": 0.4, "r²SCAN+rVV10": 0.46, "rev-vdW-DF2": 0.5}, {"member": "Se_Te in MoTe₂", "HSE06": -0.59, "r²SCAN+rVV10": -0.63, "rev-vdW-DF2": -0.6}, {"member": "Se_N in h-BN", "note": "The defect bends or strains the whole cell, so its energies depend on the cell's size, and a substrate would change them.", "HSE06": 5.66, "r²SCAN+rVV10": 5.75, "rev-vdW-DF2": 5.6}, {"member": "Se_S in HfS₂", "HSE06": 0.34, "r²SCAN+rVV10": 0.41, "rev-vdW-DF2": 0.45}, {"member": "Se_S in ZrS₂", "HSE06": 0.3, "r²SCAN+rVV10": 0.36, "rev-vdW-DF2": 0.41}, {"member": "Se_S in PtS₂", "HSE06": -0.01, "r²SCAN+rVV10": 0.06, "rev-vdW-DF2": 0.1}, {"member": "Se_S in SnS₂", "HSE06": 0.1, "r²SCAN+rVV10": 0.16, "rev-vdW-DF2": 0.18}, {"member": "Se_S in GaS", "HSE06": 0.16, "r²SCAN+rVV10": 0.24, "rev-vdW-DF2": 0.25}, {"member": "Se_Te in GaTe", "HSE06": -0.41, "r²SCAN+rVV10": -0.46, "rev-vdW-DF2": -0.42}, {"member": "Se_N in MoSi₂N₄", "note": "A carrier spreads over the cell, so this value depends on the cell's size. In r²SCAN+rVV10 it moves by +0.31 eV from Γ to the zone's boundary.", "HSE06": 4.11, "r²SCAN+rVV10": 4.35, "rev-vdW-DF2": 4.14}, {"member": "Se_N(inner) in MoSi₂N₄", "HSE06": 4.63, "r²SCAN+rVV10": 4.83, "rev-vdW-DF2": 4.55}, {"member": "Se_N in WSi₂N₄", "HSE06": 4.31, "r²SCAN+rVV10": 4.47, "rev-vdW-DF2": 4.24}, {"member": "Se_N(inner) in WSi₂N₄", "HSE06": 4.98, "r²SCAN+rVV10": 5.17, "rev-vdW-DF2": 4.89}, {"member": "Se_S in SnS", "HSE06": 0.06, "r²SCAN+rVV10": 0.15, "rev-vdW-DF2": 0.19}, {"member": "Se_S in GeS", "HSE06": 0.11, "r²SCAN+rVV10": 0.18, "rev-vdW-DF2": 0.21}, {"member": "Se_S in MoSSe", "HSE06": 0.24, "r²SCAN+rVV10": 0.31, "rev-vdW-DF2": 0.35}, {"member": "Se_S in WSSe", "HSE06": 0.34, "r²SCAN+rVV10": 0.4, "rev-vdW-DF2": 0.44}, {"member": "Se_Te in WTe₂", "HSE06": -0.7, "r²SCAN+rVV10": -0.74, "rev-vdW-DF2": -0.7}, {"member": "Se_S in PdS₂", "HSE06": 0.05, "r²SCAN+rVV10": 0.12, "rev-vdW-DF2": 0.15}, {"member": "Se_Cl in ZrNCl", "HSE06": 2.84, "r²SCAN+rVV10": 3.1, "rev-vdW-DF2": 2.97}, {"member": "Se_N in ZrNCl", "note": "A carrier spreads over the cell, so this value depends on the cell's size. In r²SCAN+rVV10 it moves by +0.21 eV from Γ to the zone's boundary.", "HSE06": 4.15, "r²SCAN+rVV10": 4.35, "rev-vdW-DF2": 4.12}, {"member": "Se_S in TiS₃", "HSE06": 0.23, "r²SCAN+rVV10": 0.27, "rev-vdW-DF2": 0.29}, {"member": "Se_S(inner) in TiS₃", "HSE06": 0.34, "r²SCAN+rVV10": 0.41, "rev-vdW-DF2": 0.46}, {"member": "Se_Cl in BiOCl", "HSE06": 2.72, "r²SCAN+rVV10": 3.01, "rev-vdW-DF2": 2.93}, {"member": "Se_O in BiOCl", "HSE06": 3.77, "r²SCAN+rVV10": 4.42, "rev-vdW-DF2": 4.29}], "agreement": {"margin": 0.1, "all methods": {"on_each_member's_sign": {"agree": 22, "disagree": 0, "too_close_to_tell": 4}, "on_each_pair's_order": {"agree": 278, "disagree": 2, "too_close_to_tell": 45}}, "r²SCAN+rVV10 against HSE06": {"on_each_member's_sign": {"agree": 22, "disagree": 0, "too_close_to_tell": 4}, "on_each_pair's_order": {"agree": 282, "disagree": 0, "too_close_to_tell": 43}, "mean_difference": 0.118, "mean_absolute_difference_as_percent_of_the_mean_size": 8.0, "mean_absolute_difference_in_changes_between_members_as_percent_of_their_mean_size": 6.1}, "rev-vdW-DF2 against HSE06": {"on_each_member's_sign": {"agree": 22, "disagree": 0, "too_close_to_tell": 4}, "on_each_pair's_order": {"agree": 278, "disagree": 2, "too_close_to_tell": 45}, "mean_difference": 0.0754, "mean_absolute_difference_as_percent_of_the_mean_size": 6.4, "mean_absolute_difference_in_changes_between_members_as_percent_of_their_mean_size": 5.4}}}, {"quantity": "the (+1/0) level, in eV above the middle of each method's own gap", "methods_and_checks": ["Plane-wave DFT, of single defects or pairs in free-standing monolayers, in cells of 72 to 252 sites at Γ, with no spin–orbit coupling. Each charge's lowest shape and spin was searched for, and charged cells are corrected to a lone defect. HSE06, r²SCAN+rVV10 and rev-vdW-DF2 are relaxed on their own lattices. The screened hybrid, whose exact exchange follows the sheet's screening, is a single point on HSE06's structure. X_Y is X on a site of Y, v a vacancy, ad an adatom and i an interstitial. The levels missed their lab check, by about 15% of the gap against 12 that were measured on substrates, and ordered those no better than chance. HSE06's type of doping was right in 24 of 26 cases. No formation energy was checked against a measurement."], "members": [{"member": "Se_S in MoS₂", "note": "No such level was found in or near the gap."}, {"member": "Se_S in WS₂", "note": "No such level was found in or near the gap."}, {"member": "Se_Te in MoTe₂", "note": "No such level was found in or near the gap."}, {"member": "Se_N in h-BN", "note": "HSE06's gap is 5.67 eV.", "HSE06": 0.26, "screened hybrid": 0.46, "r²SCAN+rVV10": -0.1, "rev-vdW-DF2": 0.02}, {"member": "Se_S in HfS₂", "note": "No such level was found in or near the gap, though a (+2/0) level was."}, {"member": "Se_S in ZrS₂", "note": "No such level was found in or near the gap, though a (+2/0) level was."}, {"member": "Se_S in PtS₂", "note": "HSE06's gap is 2.69 eV. In HSE06 the perfect sheet's own level for trapped holes is deeper than this one or within 0.2 eV of it, so in this step the defect holds them little better, if at all.", "HSE06": -1.67, "screened hybrid": -1.55}, {"member": "Se_S in SnS₂", "note": "HSE06's gap is 2.52 eV. In HSE06 and the screened hybrid the perfect sheet's own level for trapped holes is deeper than this one or within 0.2 eV of it, so in this step the defect holds them little better, if at all. In HSE06 the charge +1 is never the lowest (negative U).", "HSE06": -1.38, "screened hybrid": -1.43}, {"member": "Se_S in GaS", "note": "HSE06's gap is 3.24 eV. In HSE06 and the screened hybrid the perfect sheet's own level for trapped holes is deeper than this one or within 0.2 eV of it, so in this step the defect holds them little better, if at all.", "HSE06": -1.9, "screened hybrid": -1.92}, {"member": "Se_Te in GaTe", "note": "HSE06's gap is 2.17 eV. In HSE06 and the screened hybrid the perfect sheet's own level for trapped holes is deeper than this one or within 0.2 eV of it, so in this step the defect holds them little better, if at all.", "HSE06": -1.38, "screened hybrid": -1.36}, {"member": "Se_N in MoSi₂N₄", "note": "HSE06's gap is 2.28 eV. A carrier spreads over the cell, so this is a shallow, band-like level whose depth is mostly set by the cell's size, above all in the screened hybrid. In r²SCAN+rVV10 it moves by +0.31 eV from Γ to the zone's boundary.", "HSE06": 0.7, "screened hybrid": 0.72, "r²SCAN+rVV10": 0.59, "rev-vdW-DF2": 0.54}, {"member": "Se_N(inner) in MoSi₂N₄", "note": "HSE06's gap is 2.28 eV.", "HSE06": -0.35, "screened hybrid": -0.45, "r²SCAN+rVV10": -0.55, "rev-vdW-DF2": -0.58}, {"member": "Se_N in WSi₂N₄", "note": "HSE06's gap is 2.64 eV. In HSE06 the charge 0 is never the lowest (negative U).", "HSE06": 0.45, "screened hybrid": 0.44, "r²SCAN+rVV10": 0.29, "rev-vdW-DF2": 0.26}, {"member": "Se_N(inner) in WSi₂N₄", "note": "HSE06's gap is 2.64 eV.", "HSE06": -0.87, "screened hybrid": -0.92, "r²SCAN+rVV10": -1.01, "rev-vdW-DF2": -1.0}, {"member": "Se_S in SnS", "note": "HSE06's gap is 2.23 eV. In HSE06 and the screened hybrid the perfect sheet's own level for trapped holes is deeper than this one or within 0.2 eV of it, so in this step the defect holds them little better, if at all. In HSE06 the charge +1 is never the lowest (negative U).", "HSE06": -1.21, "screened hybrid": -1.27}, {"member": "Se_S in GeS", "note": "HSE06's gap is 2.46 eV. The defect overlaps its images, so this value depends on the cell's size. In r²SCAN+rVV10 it moves by -0.13 eV from Γ to the zone's boundary. In HSE06 and the screened hybrid the perfect sheet's own level for trapped holes is deeper than this one or within 0.2 eV of it, so in this step the defect holds them little better, if at all. At the charge +1, r²SCAN+rVV10 has another shape or spin than HSE06, and rev-vdW-DF2 starts from that. At the charge +1 the carrier is lower when spread over the cell in HSE06 and r²SCAN+rVV10, where a higher state that holds it is counted.", "HSE06": -1.64, "screened hybrid": -1.71, "r²SCAN+rVV10": -1.98, "rev-vdW-DF2": -1.99}, {"member": "Se_S in MoSSe", "note": "No such level was found in or near the gap."}, {"member": "Se_S in WSSe", "note": "No such level was found in or near the gap."}, {"member": "Se_Te in WTe₂", "note": "No such level was found in or near the gap."}, {"member": "Se_S in PdS₂", "note": "No such level was found in or near the gap."}, {"member": "Se_Cl in ZrNCl", "note": "HSE06's gap is 2.89 eV.", "HSE06": -0.43, "screened hybrid": -0.55, "r²SCAN+rVV10": -0.72, "rev-vdW-DF2": -0.66}, {"member": "Se_N in ZrNCl", "note": "HSE06's gap is 2.89 eV. A carrier spreads over the cell, so this is a shallow, band-like level whose depth is mostly set by the cell's size, above all in the screened hybrid. In r²SCAN+rVV10 it moves by +0.20 eV from Γ to the zone's boundary.", "HSE06": 1.0, "screened hybrid": 1.07, "r²SCAN+rVV10": 0.72, "rev-vdW-DF2": 0.59}, {"member": "Se_S in TiS₃", "note": "No such level was found in or near the gap."}, {"member": "Se_S(inner) in TiS₃", "note": "No such level was found in or near the gap."}, {"member": "Se_Cl in BiOCl", "note": "HSE06's gap is 3.77 eV.", "HSE06": -0.47, "screened hybrid": -0.64, "r²SCAN+rVV10": -0.82, "rev-vdW-DF2": -0.48}, {"member": "Se_O in BiOCl", "note": "HSE06's gap is 3.77 eV. In HSE06 the charge +1 is never the lowest (negative U).", "HSE06": -1.06, "screened hybrid": -1.07, "r²SCAN+rVV10": -1.13, "rev-vdW-DF2": -0.92}], "agreement": {"margin": 0.1, "all methods": {"on_each_member's_sign": {"agree": 14, "disagree": 0, "too_close_to_tell": 1}, "on_each_pair's_order": {"agree": 96, "disagree": 0, "too_close_to_tell": 9}}, "screened hybrid against HSE06": {"on_each_member's_sign": {"agree": 15, "disagree": 0}, "on_each_pair's_order": {"agree": 99, "disagree": 0, "too_close_to_tell": 6}, "mean_difference": -0.0153, "mean_absolute_difference_as_percent_of_the_mean_size": 7.4, "mean_absolute_difference_in_changes_between_members_as_percent_of_their_mean_size": 9.9}, "r²SCAN+rVV10 against HSE06": {"on_each_member's_sign": {"agree": 9, "disagree": 0, "too_close_to_tell": 1}, "on_each_pair's_order": {"agree": 43, "disagree": 0, "too_close_to_tell": 2}, "mean_difference": -0.23, "mean_absolute_difference_as_percent_of_the_mean_size": 31.8, "mean_absolute_difference_in_changes_between_members_as_percent_of_their_mean_size": 12.8}, "rev-vdW-DF2 against HSE06": {"on_each_member's_sign": {"agree": 9, "disagree": 0, "too_close_to_tell": 1}, "on_each_pair's_order": {"agree": 40, "disagree": 0, "too_close_to_tell": 5}, "mean_difference": -0.181, "mean_absolute_difference_as_percent_of_the_mean_size": 28.9, "mean_absolute_difference_in_changes_between_members_as_percent_of_their_mean_size": 18.1}}}, {"quantity": "the (0/-1) level, in eV above the middle of each method's own gap", "methods_and_checks": ["Plane-wave DFT, of single defects or pairs in free-standing monolayers, in cells of 72 to 252 sites at Γ, with no spin–orbit coupling. Each charge's lowest shape and spin was searched for, and charged cells are corrected to a lone defect. HSE06, r²SCAN+rVV10 and rev-vdW-DF2 are relaxed on their own lattices. The screened hybrid, whose exact exchange follows the sheet's screening, is a single point on HSE06's structure. X_Y is X on a site of Y, v a vacancy, ad an adatom and i an interstitial. The levels missed their lab check, by about 15% of the gap against 12 that were measured on substrates, and ordered those no better than chance. HSE06's type of doping was right in 24 of 26 cases. No formation energy was checked against a measurement."], "members": [{"member": "Se_S in MoS₂", "note": "No such level was found in or near the gap."}, {"member": "Se_S in WS₂", "note": "No such level was found in or near the gap."}, {"member": "Se_Te in MoTe₂", "note": "HSE06's gap is 1.57 eV. In HSE06 and the screened hybrid the perfect sheet's own level for trapped electrons is deeper than this one or within 0.2 eV of it, so in this step the defect holds them little better, if at all.", "HSE06": 0.86, "screened hybrid": 0.94}, {"member": "Se_N in h-BN", "note": "HSE06's gap is 5.67 eV.", "HSE06": 1.67, "screened hybrid": 1.93, "r²SCAN+rVV10": 1.38, "rev-vdW-DF2": 1.46}, {"member": "Se_S in HfS₂", "note": "No such level was found in or near the gap."}, {"member": "Se_S in ZrS₂", "note": "No such level was found in or near the gap."}, {"member": "Se_S in PtS₂", "note": "HSE06's gap is 2.69 eV. In HSE06 and the screened hybrid the perfect sheet's own level for trapped electrons is deeper than this one or within 0.2 eV of it, so in this step the defect holds them little better, if at all.", "HSE06": 1.59, "screened hybrid": 1.53}, {"member": "Se_S in SnS₂", "note": "No such level was found in or near the gap."}, {"member": "Se_S in GaS", "note": "No such level was found in or near the gap."}, {"member": "Se_Te in GaTe", "note": "No such level was found in or near the gap."}, {"member": "Se_N in MoSi₂N₄", "note": "HSE06's gap is 2.28 eV. A carrier spreads over the cell at one of the two charges, so this value depends on the cell's size. In r²SCAN+rVV10 it moves by -0.31 eV from Γ to the zone's boundary.", "HSE06": 1.01, "screened hybrid": 0.95, "r²SCAN+rVV10": 0.83, "rev-vdW-DF2": 0.59}, {"member": "Se_N(inner) in MoSi₂N₄", "note": "HSE06's gap is 2.28 eV.", "HSE06": 0.45, "screened hybrid": 0.51, "r²SCAN+rVV10": 0.38, "rev-vdW-DF2": 0.04}, {"member": "Se_N in WSi₂N₄", "note": "HSE06's gap is 2.64 eV. In HSE06 the charge 0 is never the lowest (negative U).", "HSE06": 0.41, "screened hybrid": 0.51, "r²SCAN+rVV10": 0.39, "rev-vdW-DF2": 0.2}, {"member": "Se_N(inner) in WSi₂N₄", "note": "HSE06's gap is 2.64 eV.", "HSE06": -0.01, "screened hybrid": 0.12, "r²SCAN+rVV10": -0.01, "rev-vdW-DF2": -0.32}, {"member": "Se_S in SnS", "note": "No such level was found in or near the gap."}, {"member": "Se_S in GeS", "note": "HSE06's gap is 2.46 eV. In HSE06 and the screened hybrid the perfect sheet's own level for trapped electrons is deeper than this one or within 0.2 eV of it, so in this step the defect holds them little better, if at all. In HSE06 the charge -1 is never the lowest (negative U).", "HSE06": 1.52, "screened hybrid": 1.52}, {"member": "Se_S in MoSSe", "note": "No such level was found in or near the gap."}, {"member": "Se_S in WSSe", "note": "No such level was found in or near the gap."}, {"member": "Se_Te in WTe₂", "note": "No such level was found in or near the gap."}, {"member": "Se_S in PdS₂", "note": "No such level was found in or near the gap."}, {"member": "Se_Cl in ZrNCl", "note": "HSE06's gap is 2.89 eV.", "HSE06": -0.21, "screened hybrid": -0.22, "r²SCAN+rVV10": -0.35, "rev-vdW-DF2": -0.31}, {"member": "Se_N in ZrNCl", "note": "No such level was found in or near the gap."}, {"member": "Se_S in TiS₃", "note": "No such level was found in or near the gap."}, {"member": "Se_S(inner) in TiS₃", "note": "No such level was found in or near the gap."}, {"member": "Se_Cl in BiOCl", "note": "HSE06's gap is 3.77 eV.", "HSE06": -0.46, "screened hybrid": -0.42, "r²SCAN+rVV10": -0.59, "rev-vdW-DF2": -0.5}, {"member": "Se_O in BiOCl", "note": "HSE06's gap is 3.77 eV.", "HSE06": 1.51, "screened hybrid": 1.56, "r²SCAN+rVV10": 1.48, "rev-vdW-DF2": 1.6}], "agreement": {"margin": 0.1, "all methods": {"on_each_member's_sign": {"agree": 9, "disagree": 1, "too_close_to_tell": 1}, "on_each_pair's_order": {"agree": 47, "disagree": 1, "too_close_to_tell": 7}}, "screened hybrid against HSE06": {"on_each_member's_sign": {"agree": 10, "disagree": 0, "too_close_to_tell": 1}, "on_each_pair's_order": {"agree": 49, "disagree": 0, "too_close_to_tell": 6}, "mean_difference": 0.0536, "mean_absolute_difference_as_percent_of_the_mean_size": 8.8, "mean_absolute_difference_in_changes_between_members_as_percent_of_their_mean_size": 11.4}, "r²SCAN+rVV10 against HSE06": {"on_each_member's_sign": {"agree": 7, "disagree": 0, "too_close_to_tell": 1}, "on_each_pair's_order": {"agree": 26, "disagree": 0, "too_close_to_tell": 2}, "mean_difference": -0.107, "mean_absolute_difference_as_percent_of_the_mean_size": 15.0, "mean_absolute_difference_in_changes_between_members_as_percent_of_their_mean_size": 12.1}, "rev-vdW-DF2 against HSE06": {"on_each_member's_sign": {"agree": 6, "disagree": 0, "too_close_to_tell": 2}, "on_each_pair's_order": {"agree": 25, "disagree": 1, "too_close_to_tell": 2}, "mean_difference": -0.201, "mean_absolute_difference_as_percent_of_the_mean_size": 31.2, "mean_absolute_difference_in_changes_between_members_as_percent_of_their_mean_size": 22.7}}}]}